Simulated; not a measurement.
{"formula": "MgNiGe2O6", "space_group": "C2/c", "property": "band gap and magnetic moments under pressure", "method": {"name": "r²SCAN+U (U = 2.4 eV on Ni), from cells of slightly less and more volume with the shape and atoms relaxed, at 0 K", "program": "dft", "known_error": "In our tests of r²SCAN on nine mostly stiff crystals without moments, the gap's dE/d ln V was on average 1.0 eV from the measured one and its dE/dP 7 meV per GPa, though a soft crystal's error per GPa can be many times that, and those tests say nothing of a magnet's slopes."}, "notes": ["The remaining notes are on the crystal's structure and ground state.", "In our tests on oxides of divalent Mn or Ni, the gap in r²SCAN with a U was mostly too narrow, by up to 1.8 eV.", "r²SCAN+U can choose the wrong magnetic order, or give one to a crystal that really has none."], "caution": "Some of these results are doubtful; see the notes after them.", "values": {"gap_slope_with_pressure_meV_per_GPa": 3.7, "gap_slope_with_log_volume_eV": -0.51, "least_direct_gap_slope_with_log_volume_eV": -0.51, "log_moment_slope_with_log_volume": 0.01, "hydrostatic_bulk_modulus_GPa": 135}, "structure": {"cell": {"a": 9.601, "b": 8.891, "c": 5.153, "beta": 100.7}, "sites": [["Mg", "4e", 0, 0.2328, 0.25], ["Ni", "4e", 0, 0.5913, 0.25], ["Ge", "8f", 0.199, 0.0947, 0.7936], ["O", "8f", 0.1162, 0.4095, 0.1306], ["O", "8f", 0.1173, 0.2439, 0.6186], ["O", "8f", 0.1383, 0.0704, 0.1017]], "relaxed_in": "r²SCAN+U (U = 2.4 eV on Ni)", "starting_structure": "a calculated one from the Materials Project"}, "ground_state": {"method": "r²SCAN+U", "program": "dft", "energy_above_hull_meV_per_atom": 13, "band_gap_eV": 3.03, "magnetic_order": "antiferromagnetic"}, "notes_on_the_results": {"notes": ["With 2% less and more volume (steps of 0.02 in ln V), and the shape and atoms relaxed, in the same magnetic order, the pressure changes by +2.86 and −2.54 GPa, which is a bulk modulus of 135 GPa. Each 1% of volume changes a by 0.36%, b by 0.41% and c by 0.29%, and the angles too.", "The r²SCAN+U gap changes by +10 meV when squeezed and by −10 meV when stretched, so dE/d ln V is −0.51 eV and dE/dP is 3.7 meV per GPa.", "The gap stays direct, so the least direct gap has nearly the same slope.", "The integral of the spin density's size, which is 0.20 μB per atom, changes by −0.02% when squeezed and by +0.01% when stretched, so d ln m/d ln V is 0.01.", "A slope of under 1 eV in the volume is within the method's error, so even its sign is unsure."]}, "run_times": {"this_property": ["r²SCAN+U relaxation in a fixed cell, 7 runs (40 atoms, 96 k-points, spin-polarised): from 51 s (3 steps) to 92 s (5 steps) on 16 vCPUs (AMD EPYC), summing to 7.8 min.", "r²SCAN+U single point with band energies, 3 runs (40 atoms, 96 k-points, bands at 56 k-points, spin-polarised): 48 to 59 s each on 16 vCPUs (AMD EPYC), summing to 2.7 min.", "Together these used 2.8 vCPU-hours."]}}